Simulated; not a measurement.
{"material": "P6₃/mmc Lu(0001) on P6₃/mmc V₂AlC(0001)", "family": "joints between two conductors", "design": {"substrate": "V2AlC", "film": "Lu", "fit": 1}, "method": "One abrupt interface between two stoichiometric slabs in vacuum, at 0 K, with the film strained to the substrate. Indices are on the axes of each space group's standard setting. Each crystal was relaxed beforehand in r²SCAN+rVV10 in VASP. The learned potential PET-MAD ranked its faces and endings, and with D3 chose the arrangement, and but for magnetic metals and some other magnets set the film's thinning and inner displacements and each slab's far face, which DFT holds as they are. r²SCAN+rVV10 in our DFT code (PAW, 480 eV, dipole correction) relaxed up to 6 Å on each side of the interface, and the same atoms of each slab alone, for up to three pairs of endings. The values are those of the pair with the highest work of separation less the cost of its two cuts, which is the potential's less what the bare slabs gain in DFT.", "check_against_measurements": {"summary": "The works were compared with published values for 30 pairs. The 6 pairs of solid elements, whose values rest on estimated surface energies, were 0.27 J/m² off (root mean square), but the 24 of a metal on a carbide, nitride or boride, mostly measured as liquid drops and then raised by 28% (the median by which the solid metals' calculated surface energies exceed their liquids' measured surface tensions), were 1.3 J/m² too high on average, and their differences hardly beat predicting none (1.15 against 1.26 J/m²). The work functions of 41 faces, nearly all of elements, were 0.31 eV off, and 0.11 eV too low on average. Works between other compounds, and the distance, are unchecked. About a fifth of the library was added after this comparison: most of its magnets, ordered alloys and semimetals, every crystal of over 24 atoms, and those with Pr, Nd or a noble gas.", "properties": {"work of separation": {"bar": "missed, with an error in a change of 1.18 J/m², against a bar of 0.45 and 1.44 for predicting no change", "least_change_taken_as_resolved": "1.45 J/m²"}, "contact potential": {"bar": "missed, with an error in a change of 0.41 eV, against a bar of 0.30 and 0.82 for predicting no change", "least_change_taken_as_resolved": "0.45 eV"}}}, "known_limit": "Where our DFT code holds a lanthanide's 4f shell in the core, it uses pslibrary's PAW files with an added f projector. That projector was set by agreement with VASP, so a repeat in VASP isn't wholly independent.", "warnings": ["The 4f electrons of Lu are held in the core, as for a trivalent atom, by pslibrary's PAW files with an added f projector that was set by agreement with VASP.", "Nothing tests how far the two crystals would react in time, or whether this interface could be grown. Other faces, endings or oxygen contents can give very different values."], "substrate": {"formula": "V2AlC", "space_group": "P6_3/mmc", "lattice_lengths_A": [2.88, 2.88, 13.097], "face": "(0001)", "cells_in_the_ending": 1, "outer_planes_before_relaxing": "V, C at 1.1 Å, V at 2.3 Å", "on_the_relaxed_bare_face": "each element's outermost atom lies at a depth of 0.0 Å for V, 1.0 Å for C and 4.4 Å for Al", "bare_work_function_eV": 4.9}, "film": {"formula": "Lu", "space_group": "P6_3/mmc", "lattice_lengths_A": [3.5, 3.5, 5.46], "face": "(0001)", "cells_in_the_ending": 1, "outer_planes_before_relaxing": "Lu, Lu at 2.7 Å", "note": "The lattice lengths are the unstrained crystal's, and the bare levels the strained film's.", "bare_work_function_eV": 3.69}, "fit": "9 cells of Lu(0001) on 13 of V₂AlC(0001), with [2-1-10] along [7-5-20], in 93.4 Å² and 149 atoms; the film is strained by −1.1% and −1.1% in the plane and +0.7% along its normal", "values": {"work_of_separation_J_per_m2": 3.64, "shortest_distance_across_A": 2.76, "contact_potential_eV": -1.22}, "standard_errors": {}, "definitions": {"work_of_separation_J_per_m2": "The energy to part the interface into two relaxed slabs, with the film still strained.", "shortest_distance_across_A": "The shortest distance between an atom of the substrate and one of the film.", "contact_potential_eV": "The film's work function less the substrate's, on the bare faces that join."}, "search": ["the learned potential PET-MAD, with D3's dispersion, relaxed 32 placings of 2 pairs of endings, and has a work of separation of 3.98 J/m² for this one", "V₂AlC ends, before relaxing and in one cell of its face, in V, C at 1.1 Å, V at 2.3 Å", "Lu ends, before relaxing and in one cell of its face, in Lu, Lu at 2.7 Å"], "other_endings": ["in the same DFT with V₂AlC ending in Al, V at 2.1 Å, which ranks 0.63 J/m² behind: contact potential −0.56 eV and work of separation 3.05 J/m², with a bare work function of 4.25 eV for V₂AlC and Lu–Al nearest across (its joined cell's furthest atom, of Al, moved 0.37 Å)"], "bonding": "shortest distance across 2.76 Å (Lu–V, the film's atom first); contacts within 1.17 times their covalent radii and 0.7 Å of both atoms' shortest: Lu–V 22.5 per nm² at 2.76–3.35 Å", "structure": {"cell_A": [[-2.88, 9.976, 0.0], [-7.199, -7.482, 0.0], [0.0, 0.0, 38.4]], "symbols": "Al V C V Al V C V Al V C V Al V C V Al V C V Al V C V Al V C V Al V C V Al V C V Al V C V Al V C V Al V C V Al V C V Al V C V Al V C V Al V C V Al V C V Al V C V Al V C V Al V C V Al V C V Al V C V Al V C V Al V C V Al V C V Al V C V Lu Lu Lu Lu Lu Lu Lu Lu Lu Lu Lu Lu Lu Lu Lu Lu Lu Lu Lu Lu Lu Lu Lu Lu Lu Lu Lu Lu Lu Lu Lu Lu Lu Lu Lu Lu Lu Lu Lu Lu Lu Lu Lu Lu Lu", "substrate_atoms": 104, "positions_from_the_learned_potential_A": [[-5.76, -3.32, 7.01], [-4.32, -4.15, 9.21], [-5.76, -4.98, 10.33], [-5.76, -3.32, 11.47], [-4.32, -4.16, 13.61], [-5.74, -3.33, 15.75], [-5.73, -5.0, 16.89], [-4.31, -4.08, 18.02], [-7.2, -0.83, 7.01], [-5.76, -1.66, 9.21], [-7.2, -2.49, 10.33], [-7.2, -0.83, 11.47], [-5.76, -1.66, 13.61], [-7.2, -0.82, 15.74], [-7.2, -2.5, 16.84], [-5.81, -1.62, 17.94], [-8.64, 1.67, 7.01], [-7.2, 0.83, 9.21], [-8.64, 0.0, 10.33], [-8.64, 1.67, 11.47], [-7.2, 0.83, 13.61], [-8.64, 1.66, 15.79], [-8.66, -0.03, 16.89], [-7.26, 0.79, 18.01], [-4.32, -0.83, 7.01], [-2.88, -1.66, 9.21], [-4.32, -2.49, 10.33], [-4.32, -0.83, 11.47], [-2.88, -1.66, 13.61], [-4.3, -0.81, 15.77], [-4.33, -2.46, 16.89], [-2.91, -1.62, 18.04], [-5.76, 1.67, 7.01], [-4.32, 0.83, 9.21], [-5.76, 0.0, 10.33], [-5.76, 1.67, 11.47], [-4.32, 0.83, 13.61], [-5.75, 1.67, 15.79], [-5.77, 0.03, 16.89], [-4.34, 0.84, 18.05], [-7.2, 4.16, 7.01], [-5.76, 3.33, 9.21], [-7.2, 2.5, 10.33], [-7.2, 4.16, 11.47], [-5.76, 3.33, 13.61], [-7.19, 4.14, 15.79], [-7.19, 2.48, 16.93], [-5.76, 3.32, 18.07], [-2.88, 1.67, 7.01], [-1.44, 0.83, 9.21], [-2.88, 0.0, 10.33], [-2.88, 1.67, 11.47], [-1.44, 0.83, 13.61], [-2.87, 1.66, 15.79], [-2.87, 0.03, 16.92], [-1.39, 0.83, 18.04], [-4.32, 4.16, 7.01], [-2.88, 3.33, 9.21], [-4.32, 2.5, 10.33], [-4.32, 4.16, 11.47], [-2.88, 3.33, 13.61], [-4.33, 4.15, 15.79], [-4.31, 2.5, 16.93], [-2.82, 3.28, 18.02], [-5.76, 6.65, 7.01], [-4.32, 5.82, 9.21], [-5.76, 4.99, 10.33], [-5.76, 6.65, 11.47], [-4.32, 5.82, 13.61], [-5.76, 6.65, 15.79], [-5.77, 4.99, 16.93], [-4.32, 5.79, 18.05], [-7.2, -5.81, 7.01], [-8.64, 3.33, 9.21], [-7.2, -7.48, 10.33], [-7.2, -5.82, 11.47], [-8.64, 3.33, 13.61], [-7.19, -5.85, 15.77], [-10.06, 2.48, 16.93], [-8.61, 3.34, 18.05], [-1.44, 4.16, 7.01], [-7.2, -4.15, 9.21], [-1.44, 2.5, 10.33], [-1.44, 4.16, 11.47], [-7.2, -4.16, 13.61], [-1.45, 4.14, 15.75], [-1.4, 2.49, 16.89], [-7.13, -4.14, 17.94], [-2.88, 6.65, 7.01], [-8.64, -1.66, 9.21], [-2.88, 4.99, 10.33], [-2.88, 6.65, 11.47], [-8.64, -1.66, 13.61], [-2.9, 6.65, 15.77], [-2.9, 4.96, 16.89], [-8.65, -1.74, 17.95], [-1.44, -0.83, 7.01], [-2.88, 8.31, 9.21], [-4.32, 7.49, 10.33], [-1.44, -0.83, 11.47], [-2.88, 8.31, 13.61], [-1.44, -0.83, 15.8], [-4.34, 7.47, 16.93], [-2.9, 8.27, 18.04], [-6.26, 1.38, 31.39], [-7.7, 2.78, 28.75], [-6.25, 1.4, 26.02], [-7.7, 2.77, 23.33], [-6.18, 1.44, 20.58], [-7.22, 4.71, 31.39], [-5.78, -3.87, 28.75], [-7.21, 4.72, 26.02], [-5.79, -3.87, 23.3], [-7.2, 4.64, 20.59], [-5.3, -1.94, 31.39], [-6.74, -0.54, 28.75], [-5.29, -1.93, 26.02], [-6.73, -0.55, 23.3], [-5.21, -1.98, 20.59], [-3.86, 3.88, 31.39], [-5.3, 5.28, 28.75], [-3.85, 3.89, 26.02], [-5.31, 5.27, 23.34], [-3.91, 3.92, 20.58], [-4.82, 7.2, 31.39], [-3.38, -1.37, 28.75], [-4.81, 7.21, 26.02], [-3.38, -1.38, 23.33], [-4.78, 7.22, 20.61], [-2.9, 0.55, 31.39], [-4.34, 1.95, 28.75], [-2.89, 0.56, 26.02], [-4.33, 1.95, 23.34], [-2.88, 0.54, 20.61], [-8.66, -1.11, 31.39], [-2.9, 7.77, 28.75], [-8.65, -1.1, 26.02], [-2.89, 7.76, 23.33], [-8.64, -1.0, 20.59], [-9.62, 2.21, 31.39], [-0.98, 1.12, 28.75], [-9.61, 2.23, 26.02], [-0.98, 1.13, 23.33], [-9.63, 2.24, 20.61], [-7.7, -4.44, 31.39], [-1.94, 4.44, 28.75], [-7.69, -4.42, 26.02], [-1.94, 4.45, 23.29], [-7.76, -4.47, 20.59]], "relaxed_positions_A": [[-5.76, -3.32, 7.01], [-4.32, -4.15, 9.21], [-5.76, -4.98, 10.33], [-5.76, -3.32, 11.47], [-4.32, -4.16, 13.61], [-5.75, -3.33, 15.75], [-5.74, -4.99, 16.89], [-4.32, -4.11, 17.99], [-7.2, -0.83, 7.01], [-5.76, -1.66, 9.21], [-7.2, -2.49, 10.33], [-7.2, -0.83, 11.47], [-5.76, -1.66, 13.61], [-7.2, -0.82, 15.75], [-7.2, -2.5, 16.85], [-5.8, -1.64, 17.95], [-8.64, 1.67, 7.01], [-7.2, 0.83, 9.21], [-8.64, 0.0, 10.33], [-8.64, 1.67, 11.47], [-7.2, 0.83, 13.61], [-8.65, 1.67, 15.78], [-8.66, -0.02, 16.89], [-7.25, 0.8, 17.99], [-4.32, -0.83, 7.01], [-2.88, -1.66, 9.21], [-4.32, -2.49, 10.33], [-4.32, -0.83, 11.47], [-2.88, -1.66, 13.61], [-4.31, -0.81, 15.77], [-4.33, -2.47, 16.89], [-2.91, -1.65, 18.03], [-5.76, 1.67, 7.01], [-4.32, 0.83, 9.21], [-5.76, 0.0, 10.33], [-5.76, 1.67, 11.47], [-4.32, 0.83, 13.61], [-5.76, 1.68, 15.78], [-5.77, 0.02, 16.89], [-4.35, 0.85, 18.02], [-7.2, 4.16, 7.01], [-5.76, 3.33, 9.21], [-7.2, 2.5, 10.33], [-7.2, 4.16, 11.47], [-5.76, 3.33, 13.61], [-7.19, 4.15, 15.78], [-7.19, 2.49, 16.92], [-5.77, 3.32, 18.07], [-2.88, 1.67, 7.01], [-1.44, 0.83, 9.21], [-2.88, 0.0, 10.33], [-2.88, 1.67, 11.47], [-1.44, 0.83, 13.61], [-2.88, 1.66, 15.78], [-2.88, 0.01, 16.93], [-1.42, 0.84, 18.04], [-4.32, 4.16, 7.01], [-2.88, 3.33, 9.21], [-4.32, 2.5, 10.33], [-4.32, 4.16, 11.47], [-2.88, 3.33, 13.61], [-4.33, 4.16, 15.78], [-4.32, 2.5, 16.92], [-2.84, 3.29, 17.99], [-5.76, 6.65, 7.01], [-4.32, 5.82, 9.21], [-5.76, 4.99, 10.33], [-5.76, 6.65, 11.47], [-4.32, 5.82, 13.61], [-5.75, 6.66, 15.78], [-5.77, 4.98, 16.92], [-4.32, 5.78, 18.03], [-7.2, -5.81, 7.01], [-8.64, 3.33, 9.21], [-7.2, -7.48, 10.33], [-7.2, -5.82, 11.47], [-8.64, 3.33, 13.61], [-7.19, -5.84, 15.77], [-10.07, 2.48, 16.94], [-8.61, 3.34, 18.03], [-1.44, 4.16, 7.01], [-7.2, -4.15, 9.21], [-1.44, 2.5, 10.33], [-1.44, 4.16, 11.47], [-7.2, -4.16, 13.61], [-1.45, 4.15, 15.75], [-1.41, 2.49, 16.89], [-7.16, -4.14, 17.95], [-2.88, 6.65, 7.01], [-8.64, -1.66, 9.21], [-2.88, 4.99, 10.33], [-2.88, 6.65, 11.47], [-8.64, -1.66, 13.61], [-2.9, 6.65, 15.77], [-2.89, 4.97, 16.89], [-8.65, -1.72, 17.95], [-1.44, -0.83, 7.01], [-2.88, 8.31, 9.21], [-4.32, 7.49, 10.33], [-1.44, -0.83, 11.47], [-2.88, 8.31, 13.61], [-1.44, -0.83, 15.8], [-4.33, 7.47, 16.93], [-2.87, 8.28, 18.03], [-6.27, 1.39, 31.5], [-7.7, 2.79, 28.86], [-6.26, 1.4, 26.13], [-7.7, 2.81, 23.42], [-6.28, 1.46, 20.58], [-7.23, 4.72, 31.5], [-5.78, -3.86, 28.86], [-7.22, 4.73, 26.13], [-5.78, -3.87, 23.4], [-7.14, 4.71, 20.58], [-5.31, -1.93, 31.5], [-6.74, -0.53, 28.86], [-5.3, -1.92, 26.13], [-6.73, -0.55, 23.4], [-5.26, -1.94, 20.64], [-3.87, 3.89, 31.5], [-5.3, 5.28, 28.86], [-3.86, 3.9, 26.13], [-5.27, 5.27, 23.42], [-3.89, 3.83, 20.58], [-4.83, 7.21, 31.5], [-3.38, -1.37, 28.86], [-4.82, 7.22, 26.13], [-3.37, -1.4, 23.39], [-4.74, 7.21, 20.59], [-2.91, 0.56, 31.5], [-4.34, 1.96, 28.86], [-2.9, 0.57, 26.13], [-4.36, 1.94, 23.42], [-2.94, 0.5, 20.59], [-8.67, -1.1, 31.5], [-2.9, 7.78, 28.86], [-8.66, -1.09, 26.13], [-2.87, 7.78, 23.39], [-8.66, -1.07, 20.64], [-9.63, 2.22, 31.5], [-0.98, 1.13, 28.86], [-9.62, 2.24, 26.13], [-1.0, 1.13, 23.4], [-9.64, 2.29, 20.59], [-7.71, -4.43, 31.5], [-1.94, 4.45, 28.86], [-7.7, -4.41, 26.13], [-1.93, 4.44, 23.4], [-7.72, -4.45, 20.64]], "largest_force_eV_per_A": 0.018}, "run_times": ["structure search with the learned potential PET-MAD and D3 (149 atoms): 133 s on 16 vCPUs (Intel Xeon).", "r²SCAN+rVV10 relaxation of a slab in our DFT code, 3 runs (45 to 149 atoms): 302 to 2,264 s each on 16 vCPUs (AMD EPYC, Intel Xeon).", "r²SCAN+rVV10 single point of a slab in our DFT code, 3 runs (45 to 149 atoms): 151 to 2,791 s each on 16 vCPUs (AMD EPYC).", "r²SCAN+rVV10 relaxation of a slab in our DFT code, 2 runs (104 atoms): 44 to 86 s each on 16 vCPUs (AMD EPYC).", "r²SCAN+rVV10 single point of a slab in our DFT code, 2 runs (104 atoms): 57 to 113 s each on 16 vCPUs (AMD EPYC)."]}